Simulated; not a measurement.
{"step": "ScCp2* → Sc(Cp)* + (Cp)*", "abbreviations": {"Cp": "cyclopentadienyl, C5H5"}, "face": "ScSi(010)", "about": "Part of a network of reactions for the thermal atomic layer deposition of ScSi on itself. The slab was cut from the crystal at rev-vdW-DF2's lattice (a = 3.975, b = 9.870, c = 3.658 Å), and is 7.6 Å thick, with its lowest 50% of atoms held and Sc and Si outermost. In rev-vdW-DF2 it had the lowest surface energy of 26 endings of 9 low-index faces that aren't polar, each in its smallest cell, at chemical potentials midway between those of the film's equilibria with its two neighbouring solids. In rev-vdW-DF2's tests of this slab with Cl, CO and an adatom, a finer k-mesh than the energies' moved an energy of adsorption by up to 0.01 eV (0.6%), a wider cell (where the site was the same) by 0.007 eV (0.3%), and more held layers by 0.02 eV (1.1%), where the percentages are of those energies' mean size. Its low work function can bring the program's warning of density in the vacuum, but 7.5 Å more vacuum moved the energies of HN(CH₃)₂, CH₃ and Br by at most 0.001 eV (0.1% of their binding).", "method": "Plane-wave PAW DFT in our DFT code. rev-vdW-DF2 made the structures and vibrations, from starts that learned potentials proposed, and r²SCAN+rVV10, optB88-vdW and RPBE are single points on those structures. optB88-vdW is close kin to rev-vdW-DF2, so their agreement shows little, and RPBE has no dispersion, so it binds large fragments too weakly. A star marks what is adsorbed. Each fragment is alone in its cell on a clean face, where a film that grows is crowded and rough. Energies are electronic, with no zero-point energy unless they say so. The slab is Sc44Si44, with its lowest 44 atoms held, in a cell of 1.60 nm² by 25 Å, with a dipole correction. Its k-mesh is 2×2 shifted for structures and 2×2 shifted for energies, which are extrapolated from a Gaussian smearing of 0.2 eV. Each energy had a search for lower electronic states. rev-vdW-DF2's also tested for a magnet, and the other methods have spin only where it found one. Wavenumbers are with the slab held still, so by the reduced mass the stretch of a bond to one of its atoms is too low, by up to about half where that atom is much the lighter. Reactants and products are each at their lowest found, and apart, from runs that aren't among those timed here. Atoms count as bonded within 1.22 times the sum of their covalent radii plus 0.1 Å, and hollows of different stacking aren't told apart.", "search": "The learned potential PET-MAD began 32 scans, and refined the lowest. Another learned potential climbed from 32 copies of the lowest tops. DFT tried 2 of the lowest paths, and a lower one may exist. Moves between sites and conformers are taken to be faster than the step. One calculator jumped between all these structures, which is the likely cause of any warning on its trajectory's energy.", "known_errors": ["Against 15 barriers of small molecules on Ru, Rh, Ir and NiAl, derived from measurements (three are those of functionals that match molecular beams, one of them RPBE), the mean absolute error was 0.41 eV (46% of the mean size) in rev-vdW-DF2, 0.50 (55%) in r²SCAN+rVV10, 0.35 (39%) in optB88-vdW and 0.16 (18%) in RPBE. On average rev-vdW-DF2 put the 7 from the gas 0.56 eV (77%) too low, the 5 splittings on the surface 0.29 eV (31%) too low and the 3 recombinations 0.28 eV (22%) too high. In rev-vdW-DF2, 29 differences between them of over 0.2 eV (0.87 on average) were 58% off, and 86% had the right sign. So rev-vdW-DF2 missed our pass mark (0.2 eV and 25%, with differences under 50% off and 85% right in sign). RPBE met it. Trends between faces are barely tested. No measured case had a halogen, a precursor or a large ligand, or was on Mo or a silicide.", "In all 26 whole reactions that were checked against tabulated enthalpies (of metal halides, carbonyls and RuO₄), all four methods put the way from the gaseous precursor to the film too far uphill, by a mean 1.6 to 1.9 eV a molecule (47% to 57% of the mean size). Their spread doesn't show this error, and how it's shared among the steps is unknown.", "A random 162 steps were searched again on PET-MAD alone, about three times as hard and from another seed. In rev-vdW-DF2 its top was over 0.1 eV lower (about 14% of a typical barrier) in 24, and that much higher in 11. Only 10 of the lower ones were converged saddles that lead to the products, and those were at most 0.5 eV lower.", "As a test of the program alone, VASP made r²SCAN+rVV10 single points on the same structures for 1099 steps of smaller fragments without spin. Its barriers differed from our DFT code's by a mean 0.004 eV (0.6% of their mean size), and by at most 0.03."], "outcome": "The top is a saddle that was converged on DFT's forces, with a negative curvature along its mode. DFT relaxations from its two sides gave the structures before and after it. Those could stop at 0.05 eV/Å, so either may be a shelf and no true minimum. It's the highest point of a path of several stages, not all of which DFT followed.", "top_above_the_reactants_eV": {"rev-vdW-DF2": 1.25, "r²SCAN+rVV10": 1.26, "optB88-vdW": 1.18, "RPBE": 1.05, "range": "0.21 eV, 18% of their mean size (0.08 eV without RPBE)"}, "reaction_energy_eV": {"rev-vdW-DF2": 0.86, "r²SCAN+rVV10": 0.82, "optB88-vdW": 0.82, "RPBE": 0.6, "range": "0.26 eV, 34% of their mean size (0.04 eV without RPBE)", "signs": "agree"}, "rates": {"about": "By transition-state theory, at kT/h over the highest in free energy of the top and the two sides, with no tunnelling, diffusion or count of equivalent paths. Where two fragments meet, a constant is per site, and is to be multiplied by both coverages. The adsorbate's atoms vibrate harmonically on a rigid slab, with imaginary modes and those under 50 cm⁻¹ raised to that, which understates the entropy of what is loosely bound.", "°C": [200, 300, 400], "forward": {"rev-vdW-DF2_zero_point_change_to_the_top_eV": -0.05, "rev-vdW-DF2_prefactor_over_the_top_at_300_°C_per_s": "4.3e+13", "log10_rate_constant_per_s": {"rev-vdW-DF2": [0.8, 3.1, 4.8], "r²SCAN+rVV10": [0.7, 3.1, 4.7], "optB88-vdW": [1.5, 3.7, 5.3], "RPBE": [2.9, 4.9, 6.2], "range": [2.2, 1.8, 1.5], "range_without_RPBE": [0.8, 0.6, 0.6]}}, "backward": {"rev-vdW-DF2_zero_point_change_to_the_top_eV": -0.07, "rev-vdW-DF2_prefactor_over_the_top_at_300_°C_per_s": "3.9e+12", "log10_rate_constant_per_s": {"rev-vdW-DF2": [9.1, 9.8, 10.2], "r²SCAN+rVV10": [8.6, 9.4, 9.9], "optB88-vdW": [9.4, 10.0, 10.4], "RPBE": [8.5, 9.2, 9.7], "range": [0.9, 0.8, 0.7], "range_without_RPBE": [0.8, 0.6, 0.5]}}}, "in_rev-vdW-DF2": {"apart": {"ScCp2*": "Sc to 4 Sc and 1 Si; C to 1 Sc (×4); H to 1 Sc (×4)", "Sc(Cp)*": "Sc to 4 Sc and 1 Si; C to 1 Sc (×2); H to 1 Sc (×2)", "(Cp)*": "C to 1 Sc (×5)"}, "along_the_path": {"before": {"eV_against_the_top_on_the_structures_mesh": -0.57, "parting_Sc1–C10_Å": 2.49, "bonded": "Sc to 4 Sc and 1 Si; C to 1 Sc (×6); H to 1 Sc"}, "top": {"eV_against_the_top_on_the_structures_mesh": 0.0, "parting_Sc1–C10_Å": 3.26, "bonded": "Sc to 4 Sc and 1 Si; C to 1 Sc (×4); H to 1 Sc (×2)"}, "after": {"eV_against_the_top_on_the_structures_mesh": -0.18, "parting_Sc1–C10_Å": 4.41, "bonded": "Sc to 4 Sc and 1 Si; C to 1 Sc (×5); H to 1 Sc (×2)"}}, "at_the_top": {"bonds_to_the_slab_Å": {"Sc1–Si(s)": [2.59], "Sc1–Sc(s)": [3.32, 3.34, 3.41, 3.43], "C2–Sc(s)": [2.62], "C10–Sc(s)": [2.52], "C12–Sc(s)": [2.71], "H13–Sc(s)": [2.29], "C14–Sc(s)": [2.67], "H15–Sc(s)": [2.25]}, "own_bonds_Å": {"C2–C4": 1.41, "C4–C6": 1.42, "C6–C8": 1.41, "C2–C10": 1.45, "C8–C10": 1.43, "Sc1–C12": 2.38, "Sc1–C14": 2.38, "C12–C14": 1.46, "Sc1–C16": 2.43, "C14–C16": 1.44, "Sc1–C18": 2.48, "C16–C18": 1.42, "Sc1–C20": 2.46, "C12–C20": 1.43, "C18–C20": 1.41}, "bader_charge_e": -0.65, "bader_charges_e": {"Sc1": 1.14, "C2": -0.21, "C4": -0.11, "C6": -0.08, "C8": -0.1, "C10": -0.26, "C12": -0.3, "C14": -0.31, "C16": -0.17, "C18": -0.14, "C20": -0.15}, "work_function_eV": {"clean": 2.94, "with_it": 3.17}, "d_band_centre_of_the_bonded_atoms_when_clean_eV": 1.38, "moment_of_the_cell_μB": 1.05, "largest_move_of_a_slab_atom_Å": 0.16, "wavenumbers_cm-1": "71i 56 60 63 74 100 103 122 134 169 174 207 261 269 332 537 579 582 588 589 697 700 744 761 766 768 816 818 827 831 841 871 901 921 973 986 989 1026 1037 1044 1049 1080 1102 1189 1226 1269 1313 1341 1347 1384 1393 1407 1419 2815 2863 2915 3022 3081 3095 3109 3110 3122 3131", "structure_Å": "Sc1 0.00 0.00 2.11; C2 4.39 0.90 2.43; H3 4.33 2.00 2.42; C4 5.53 0.13 2.76; H5 6.55 0.50 2.84; C6 5.10 -1.20 3.00; H7 5.75 -2.04 3.26; C8 3.70 -1.26 2.86; H9 3.07 -2.13 3.04; C10 3.23 0.04 2.49; H11 2.25 0.46 2.76; C12 -0.73 2.22 2.57; H13 -0.71 3.23 2.11; C14 -1.91 1.36 2.51; H15 -2.86 1.69 2.05; C16 -1.82 0.48 3.64; H17 -2.54 -0.30 3.89; C18 -0.65 0.78 4.37; H19 -0.29 0.25 5.26; C20 0.02 1.85 3.73; H21 0.95 2.31 4.06; Si(s) -0.08 0.06 -0.48; Sc(s) -2.71 0.60 0.09; Sc(s) -0.41 -2.60 0.06; Sc(s) 0.20 2.72 0.07; Sc(s) 2.60 -0.46 0.10; Sc(s) 5.44 1.59 0.13"}}, "notes": ["Whatever has over nine atoms other than H is in a wider cell than the rest. Each energy is taken against its own cell's clean slab."], "run_times": ["a search for a fragment's poses with the learned potential PET-MAD (109 atoms): 1,163 s on 16 vCPUs (AMD EPYC).", "a search for a step's saddles with the learned potential PET-MAD (109 atoms): 2,160 s on 16 vCPUs (Intel Xeon).", "rev-vdW-DF2 search for a saddle and its ends in our DFT code, with the learned potential PET-MAD choosing the steps (109 atoms): 7,710 s on 16 vCPUs (Intel Xeon).", "rev-vdW-DF2 relaxation of a slab in our DFT code (88 atoms): 95 s on 16 vCPUs (Intel Xeon).", "rev-vdW-DF2 single point on a slab in our DFT code, with a search for lower electronic states, 3 runs (88 to 109 atoms): 84 to 519 s each on 16 vCPUs (AMD EPYC, Intel Xeon).", "r²SCAN+rVV10 single point on a slab in our DFT code, with a search for lower electronic states, 2 runs (88 to 109 atoms): 126 to 665 s each on 16 vCPUs (AMD EPYC, Intel Xeon).", "optB88-vdW single point on a slab in our DFT code, with a search for lower electronic states, 2 runs (88 to 109 atoms): 48 to 258 s each on 16 vCPUs (AMD EPYC, Intel Xeon).", "RPBE single point on a slab in our DFT code, with a search for lower electronic states, 2 runs (88 to 109 atoms): 42 to 304 s each on 16 vCPUs (AMD EPYC, Intel Xeon).", "searches for saddles and their ends with a learned potential, and not DFT (109 atoms): 34 s on one shared H100.", "rev-vdW-DF2 force constants of an adsorbate by finite differences in our DFT code, 4 runs (109 atoms): 1,040 to 4,309 s each on 16 vCPUs (AMD EPYC, Intel Xeon)."]}